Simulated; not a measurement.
{"formula": "LiAl(PO4)(OH)", "space_group": "P-1", "property": "the electronic and static permittivities, Born charges and optical vibrations at Γ", "method": {"name": "the dielectric response, starting from the crystal as relaxed in r²SCAN", "program": "our DFT code", "run_in": "r²SCAN", "as_run": ["Our DFT code calculated the response to a field and the vibrations at Γ by perturbation theory in r²SCAN, for the relaxed crystal."], "by_quantity": ["birefringence: r²SCAN, of the electrons alone, at long wavelengths; in size", "refractive index: r²SCAN, of the electrons alone, at long wavelengths"], "in_general": "Perturbation theory gives the electronic permittivity and, except in most magnets, the Born charges. Where it can't take the ground state's functional, another stands in. Harmonic vibrations give the ions' part. Against measurements, r²SCAN's electronic permittivity was typically 5% off (HSE06's 2%), at worst 31% high or 66% low, and the top frequency 3%. Across 120 crystals, r²SCAN's static permittivity was typically 4% off below 20, and 21% above. Our DFT code gives the electrons' response and force constants. A repeat uses VASP. Our own scripts take slopes where runs give only forces or Berry phases, impose symmetry and sum rules, find the modes, and apply Gonze and Lee's formulas."}, "notes": ["Our DFT code calculated the response to a field and the vibrations at Γ by perturbation theory in r²SCAN, for the relaxed crystal."], "structure": {"cell": {"a": 5.032, "b": 5.192, "c": 7.037, "alpha": 106.55, "beta": 109.33, "gamma": 97.93}, "sites": [["Li", "2i", 0.2508, 0.6088, 0.1837], ["Al", "1a", 0, 0, 0], ["Al", "1b", 0, 0, 0.5], ["H", "2i", 0.3407, 0.0703, 0.347], ["P", "2i", 0.3255, 0.6411, 0.7674], ["O", "2i", 0.1211, 0.673, 0.8905], ["O", "2i", 0.139, 0.9594, 0.2746], ["O", "2i", 0.2611, 0.7902, 0.6047], ["O", "2i", 0.3034, 0.3319, 0.6611], ["O", "2i", 0.3562, 0.2392, 0.0724]], "relaxed_in": "r²SCAN", "starting_structure": "a measured one from the Crystallography Open Database"}, "values": {"electronic_permittivity": 2.64, "static_permittivity": 6.9, "refractive_index": 1.624, "birefringence": 0.029, "lowest_optical_vibration_at_Γ_in_cm⁻¹": 142, "highest_vibration_at_Γ_without_the_longitudinal_shift_in_cm⁻¹": 3550, "highest_vibration_at_Γ_with_the_longitudinal_shift_in_cm⁻¹": 3574}, "notes_on_the_results": {"notes": ["Electronic permittivity ε∞, with the ions held: principal values of 2.60, 2.63 and 2.69, with a mean of 2.64. Well below the gap and above the vibrations, the mean gives a refractive index of 1.624, and the birefringence is 0.029.", "Born charges in e, as means over directions, with their range over an element's sites: Li +1.09, Al +3.13 to +3.23, H +0.55, P +3.44, O −1.71 to −1.48.", "Static permittivity, with the ions free and the cell held: principal values of 6.43, 6.84 and 7.39, with a mean of 6.89. Of the 4.25 that the ions add to the mean, 0.58 comes from the vibration at 452 cm⁻¹ (kinetic energy 45% Al, 41% O and 10% Li), 0.48 from that at 468 cm⁻¹ (62% O and 27% Al) and 0.39 from that at 375 cm⁻¹ (63% Al, 24% O and 11% Li). The lowest vibration that adds 0.1 or more is at 196 cm⁻¹ (76% O and 15% Li), and adds 0.16. The polar vibrations' mean frequency, weighted by what each adds and taken over inverse squares, is 378 cm⁻¹.", "Optical vibrations at Γ, without the longitudinal shift, run from 142 to 3550 cm⁻¹, and number 51. The lowest one's kinetic energy is 88% O and 11% P, and the highest one's 94% H. With the field that a long polar wave brings, the highest frequency in any direction is 3574 cm⁻¹."]}, "run_times": {"this_calculation": ["Our DFT code, r²SCAN DFPT Γ-point phonons, permittivity and Born charges with their ground state (18 atoms, 72 k-points, further k-points of its own for the field's response): 22 s on 16 vCPUs (AMD EPYC)."]}}